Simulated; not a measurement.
{"formula": "BaAgAuSb2", "space_group": "P4/nmm", "property": "optical response and colour of a metal", "method": {"name": "r²SCAN+rVV10", "program": "dft", "known_error": "In our tests on 21 metals, its reflectance near 633 nm missed the measured one by 4 percentage points in the median, but by 19 to 28 in copper, TiN and AuAl₂, and in an earlier test by 38 in VN."}, "notes": ["The spectrum is that of independent particles, without local fields or spin–orbit coupling. The free electrons' damping isn't calculated, but taken as 0.1 eV. The transitions between bands are smeared by 0.1 eV, and their lifetimes, which would smooth peaks and dips, are left out.", "A reflectance is a flat surface's at normal incidence, and the colour is that of its mirror reflection in daylight. They and ε are means over polarisations. The film is free-standing and has that mean ε, and the sunlight is AM1.5G. The sphere is far smaller than the wavelength, and a value for a range is a mean over photon energy.", "The lowest plasmon is taken as the first energy at which ε₁ rises through zero with an ε₂ under 2, or under 5 if that zero is sharp. The strongest peak of energy loss can lie far higher. Over 8 eV ε₁ often grazes zero, so the plasmon can be many eV wide, and another zero could have counted. Its energy hasn't been tested against measurement."], "values": {"unscreened_plasma_energy_of_free_electrons_eV": 4.06, "least_unscreened_plasma_energy_over_polarisations_eV": 2.7, "polarisation_of_plasmon_and_onset": "across c", "lowest_plasmon_eV": 11.27, "interband_onset_eV": null, "reflectance_percent": {"450 nm": 46, "550 nm": 42, "633 nm": 40, "650 nm": 40}, "permittivity_at_633_nm": {"ε1": 7.7, "ε2": 14}, "interband_ε2": {"0.5 eV": 32, "0.75 eV": 16, "1 eV": 13, "1.25 eV": 7.7, "1.5 eV": 5.5, "2 eV": 13, "3 eV": 14, "5 eV": 7.1}, "colour_CIELAB": {"L*": 71, "a*": -2, "b*": -4, "C*": 4}, "sunlight_absorbed_by_an_opaque_piece_percent": 51, "daylight_through_a_10_nm_film_percent": 30, "width_of_hyperbolic_range_eV": 0.0, "absorption_of_a_small_sphere_in_water_um2_per_um3": {"400 to 700 nm": 13, "700 to 1350 nm": 9.4}, "mean_interband_ε2_from_800_to_2500_nm": 13}, "structure": {"origin_choice": 2, "cell": {"a": 4.833, "c": 11.386}, "sites": [["Ba", "2c", 0.25, 0.25, 0.2452], ["Ag", "2a", 0.75, 0.25, 0], ["Au", "2c", 0.25, 0.25, 0.6302], ["Sb", "2b", 0.75, 0.25, 0.5], ["Sb", "2c", 0.25, 0.25, 0.8674]], "relaxed_in": "r²SCAN+rVV10", "starting_structure": "a calculated one, made by putting other elements into a structure from the Materials Project or the Crystallography Open Database and relaxing it with the learned potential PET-OMat"}, "ground_state": {"method": "r²SCAN+rVV10", "program": "dft", "energy_above_hull_meV_per_atom": 0, "magnetic_order": "none"}, "notes_on_the_results": {"notes": ["The free electrons' plasma energy is 4.06 eV (4.6 across c and 2.7 along c). The plasmon is given for light polarised across c, where the crystal conducts best. That polarisation's ε₁ first rises through zero at 1.57 eV, but with an ε₂ of 6.8 that is too damped to count as a plasmon. The lowest zero that is sharp, or has little loss, is the plasmon at 11.27 eV.", "Up to 8 eV, the mean ε₂ of the transitions between bands has a local peak of 16 at 2.5 eV. For light polarised across c, the ε₂ of the transitions between bands is already over 1 at 0.3 eV, the lowest energy that is looked at, so no onset is given. A clear window, in which it stays under 1 just above the plasmon, is looked for only where the plasmon lies under 5 eV.", "At 633 nm, by axis, ε is 5.6 + 9.2i across c and 12 + 23i along c. Depending on the polarisation, it reflects 35% across c and 51% along c, a contrast of 16 points.", "Between 0.5 and 5 eV, a small sphere of it in water absorbs with its most prominent peak at 1.48 eV, where its cross-section for each volume is 15 μm² per μm³ and ε is −2.5 + 7.1i for the polarisation that absorbs most. By 5 eV that cross-section has risen further, to 74. The sphere's plasmon needs ε₁ near −3.5 and a small ε₂.", "From 0.94 eV to 1.56 eV, ε₁ is negative for one polarisation and positive for another, and that is the widest of several such stretches. But to count as hyperbolic it has to be larger in size than ε₂ in both, and no such range is 0.05 eV wide. Within that stretch it comes nearest at 1.20 eV, where ε is −11 + 12i across c and 7.4 + 4.4i along c.", "r²SCAN+rVV10 puts the filled d bands of Ag and Au too high, so any transitions from them begin too low, in a true metal by some tenths of an eV.", "The remaining notes are on the crystal's structure and ground state.", "The crystal's relaxation began in space group P2_1/m with 10 atoms in the primitive cell, and ended within 0.03 Å of the higher symmetry of space group P4/nmm."]}, "run_times": {"this_property": ["r²SCAN+rVV10 single point with independent-particle optics (10 atoms, 252 k-points, 126-point k-mesh for the optics, 164 bands, k·p interpolation between the k-points): 42 s on 16 vCPUs (AMD EPYC)."]}}